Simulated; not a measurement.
{"formula": "Be2Sn2AsP3", "space_group": "C2", "property": "Seebeck coefficient against doping and temperature", "of": {"carriers": "electrons"}, "method": {"name": "Boltzmann equation at a constant relaxation time, on HSE06's bands with spin–orbit coupling", "program": "The DFT code and BoltzTraP2 26.3.1", "known_error": "In our only tests with gaps over 1 eV in r²SCAN, on three oxides and TiCoSb, whose gaps reach 2.2 eV, it fell short of all 14 measured coefficients, typically by a third. Our tests had bands that were fitted to HSE06's levels at fewer k-points."}, "notes": ["Each mass is that of one parabolic band with as many electrons and the same conductivity or Seebeck coefficient.", "The values without an axis are for grains of all orientations side by side. In so low a symmetry the axes are the conductivity's principal ones, which are found anew at each doping and temperature.", "While one sign of carrier conducts, the coefficient depends on how the relaxation time changes with energy, and not on its length. The second set of values has scattering in proportion to the density of states, which in doped crystals missed measurements by more, nearly always falling short, and sometimes had the wrong sign.", "Doping only moves the Fermi level in the static crystal's bands, which is crude at 10²¹ per cm³. Phonon drag and polarons are left out, and whether the crystal can be so doped or so heated isn't calculated."], "structure": {"cell": {"a": 12.241, "b": 5.459, "c": 5.459, "beta": 116.31}, "sites": [["Be", "4c", 0.1285, 0, 0.3872], ["Sn", "4c", 0.1259, 0.5118, 0.872], ["As", "2a", 0, 0.2001, 0], ["P", "2b", 0, 0.8081, 0.5], ["P", "4c", 0.2499, 0.2562, 0.7005]], "relaxed_in": "r²SCAN", "starting_structure": "a calculated one from the Open Quantum Materials Database"}, "values": {"net_doping_per_cm3": [1e+18, 1e+19, 1e+20, 1e+21], "seebeck_coefficient_microvolt_per_K": {"300 K": [-464, -269, -101, -41], "600 K": [-560, -363, -181, -81], "900 K": [-630, -433, -246, -119]}, "seebeck_coefficient_with_scattering_by_density_of_states_microvolt_per_K": {"300 K": [-416, -222, -60, -17], "600 K": [-499, -303, -120, -31], "900 K": [-554, -357, -169, -49]}, "seebeck_coefficient_by_axis_microvolt_per_K": {"best conducting": {"300 K": [-464, -270, -103, -39], "600 K": [-559, -362, -179, -75], "900 K": [-626, -428, -240, -111]}, "second": {"300 K": [-464, -269, -100, -38], "600 K": [-558, -361, -178, -76], "900 K": [-626, -428, -241, -112]}, "third": {"300 K": [-461, -264, -93, -66], "600 K": [-586, -391, -225, -127], "900 K": [-700, -504, -322, -172]}}, "conductivity_over_relaxation_time_1e18_per_ohm_m_s": {"300 K": [0.08, 0.79, 7.1, 51], "600 K": [0.069, 0.69, 6.4, 51], "900 K": [0.062, 0.61, 5.9, 51]}, "conductivity_over_relaxation_time_by_axis_1e18_per_ohm_m_s": {"best conducting": {"300 K": [0.11, 1.1, 10, 68], "600 K": [0.099, 0.99, 9.2, 68], "900 K": [0.088, 0.87, 8.3, 67]}, "second": {"300 K": [0.11, 1.1, 10, 68], "600 K": [0.098, 0.97, 9.0, 68], "900 K": [0.086, 0.86, 8.2, 67]}, "third": {"300 K": [0.011, 0.11, 0.9, 15], "600 K": [0.0099, 0.099, 0.95, 16], "900 K": [0.011, 0.11, 1.2, 18]}}, "undoped_seebeck_coefficient_microvolt_per_K": {"900 K": 19}, "undoped_seebeck_coefficient_with_scattering_by_density_of_states_microvolt_per_K": {"900 K": 247}, "undoped_seebeck_coefficient_by_axis_microvolt_per_K": {"best conducting": {"900 K": 17}, "second": {"900 K": -158}, "third": {"900 K": 461}}, "undoped_conductivity_over_relaxation_time_1e18_per_ohm_m_s": {"900 K": 0.00097}, "undoped_conductivity_over_relaxation_time_by_axis_1e18_per_ohm_m_s": {"best conducting": {"900 K": 0.0013}, "second": {"900 K": 0.0012}, "third": {"900 K": 0.00048}}, "undoped_carriers_of_each_sign_per_cm3": {"900 K": 7600000000000000.0}, "fermi_level_above_the_conduction_band_bottom_eV": {"300 K": [-0.07, -0.01, 0.08, 0.34], "600 K": [-0.21, -0.09, 0.05, 0.32], "900 K": [-0.37, -0.19, 0.01, 0.3]}, "conductivity_mass_in_electron_masses": {"300 K": [0.35, 0.36, 0.4, 0.56], "600 K": [0.41, 0.41, 0.44, 0.56], "900 K": [0.46, 0.46, 0.48, 0.56]}, "seebeck_mass_in_electron_masses": {"300 K": [0.79, 0.79, 0.79, 1.4], "600 K": [0.84, 0.84, 0.88, 1.4], "900 K": [0.96, 0.97, 1.0, 1.5]}, "highest_power_factor_over_relaxation_time_1e10_W_per_m_K2_s": {"300 K": 8.5, "600 K": 33, "900 K": 71}, "doping_at_that_power_factor_per_cm3": {"300 K": 1e+21, "600 K": 1e+21, "900 K": 1e+21}, "seebeck_coefficient_at_that_power_factor_microvolt_per_K": {"300 K": -41, "600 K": -81, "900 K": -119}, "with_a_coefficient_of_at_least_100_microvolt_per_K": {"highest_power_factor_over_relaxation_time_1e10_W_per_m_K2_s": {"300 K": 7.9, "600 K": 26}, "doping_at_that_power_factor_per_cm3": {"300 K": 5e+19, "600 K": 5e+20}, "seebeck_coefficient_at_that_power_factor_microvolt_per_K": {"300 K": -150, "600 K": -101}}, "gap_of_these_bands_eV": 1.44}, "ground_state": {"method": "r²SCAN", "program": "dft", "energy_above_hull_meV_per_atom": 6, "magnetic_order": "none"}, "notes_on_the_results": {"notes": ["HSE06's levels were calculated at every k-point. A rough fit to them, from r²SCAN's bands, served only to choose the first of those k-points.", "The bands have a gap of 1.44 eV, against a gap of 1.04 eV in r²SCAN with spin–orbit coupling.", "Within 0.3 eV of their bottom, the conduction bands have minima at a point near k = (0.67, 0, 0) (2 valleys), at Γ (one valley, 0.24 eV higher) and at the zone-boundary point k = (1, 0, 0) (one valley, 0.29 eV higher). Here k is in the reciprocal axes of the conventional cell. Valleys with a barrier of under 15 meV between them count as one. Where two bands cross, the interpolation can make the crossing look like a valley.", "The sums count the calculated bands' states within 1.2 eV of the band edges, with BoltzTraP2's limit on the Fermi function's argument (fd._FD_XMAX) set to 60. For the second set, our script finds the mean squared velocity at each energy in bins of 0.005 meV, on up to eight randomly shifted k-meshes.", "BoltzTraP2 interpolated the bands from 513 k-points that symmetry leaves distinct, and misses further points near the edges by about 2 meV. As a check, the sums were repeated with those further points in the interpolation, with other random shifts. That changes the given tables of Seebeck coefficients and conductivities by 2% or less, with a coefficient's size taken as at least 86 μV/K and at most 500.", "The undoped values hang on the gap, and the coefficient above all on the assumption that electrons and holes have the same relaxation time. At 900 K they hold only for a perfect crystal, since a real one's defects can outnumber so few carriers. At 300 and 600 K so few carriers cross the gap that they aren't given.", "The highest power factor is sought among the dopings of 10¹⁷ to 10²¹ per cm³ that give the coefficient the carriers' own sign, and leave the Fermi level within 0.5 eV of the gap. At 300, 600 and 900 K it is still rising at one of those limits. At 300 and 600 K its coefficient is under 100 μV/K in size, so the carriers' own conduction of heat would leave a poor thermoelectric.", "The remaining notes are on the crystal's structure and ground state.", "At its size, the gap in r²SCAN is typically 20 to 40% too narrow, by our tests, and can be under half the real one."]}, "run_times": {"this_property": ["r²SCAN+SOC single point with band energies, 8 runs (8 atoms, 60 k-points): from 10 s (bands at 16 k-points) to 49 s (bands at 128 k-points) on 16 vCPUs (AMD EPYC), summing to 3.3 min.", "Gaussian-process model of a hybrid's correction to the bands, 4 runs: 4 to 5 s each on 4 vCPUs (AMD EPYC), summing to 17 s.", "HSE06+SOC single point with band energies, 7 runs (8 atoms, 42 k-points, light settings): from 1.8 min (bands at 19 k-points) to 34 min (bands at 182 k-points) on 16 vCPUs, summing to 68 min.", "BoltzTraP2, band interpolation and Boltzmann transport, 2 runs (8 atoms, 16 bands): 32 s (549 irreducible k-points) and 36 s (513 irreducible k-points) on 4 vCPUs (Intel Xeon).", "BoltzTraP2, band interpolation and search for valleys (8 atoms, 16 bands, 513 irreducible k-points): 15 s on 4 vCPUs (Intel Xeon).", "Together these used 19 vCPU-hours."]}}